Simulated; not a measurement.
{"formula": "Pd2Pt6Cu", "space_group": "P-6m2", "property": "optical response and colour of a metal", "method": {"name": "r²SCAN", "program": "dft", "known_error": "In our tests on 21 metals, its reflectance near 633 nm missed the measured one by 4 percentage points in the median, but by 19 to 28 in copper, TiN and AuAl₂, and in an earlier test by 38 in VN."}, "notes": ["The spectrum is that of independent particles, without local fields or spin–orbit coupling. The free electrons' damping isn't calculated, but taken as 0.1 eV. The transitions between bands are smeared by 0.1 eV, and their lifetimes, which would smooth peaks and dips, are left out.", "A reflectance is a flat surface's at normal incidence, and the colour is that of its mirror reflection in daylight. They and ε are means over polarisations. The film is free-standing and has that mean ε, and the sunlight is AM1.5G. The sphere is far smaller than the wavelength, and a value for a range is a mean over photon energy.", "The lowest plasmon is taken as the first energy at which ε₁ rises through zero with an ε₂ under 2, or under 5 if that zero is sharp."], "values": {"unscreened_plasma_energy_of_free_electrons_eV": 7.01, "least_unscreened_plasma_energy_over_polarisations_eV": 3.99, "polarisation_of_plasmon_and_onset": "across c", "lowest_plasmon_eV": null, "interband_onset_eV": null, "reflectance_percent": {"450 nm": 68, "550 nm": 69, "633 nm": 74, "650 nm": 75}, "permittivity_at_633_nm": {"ε1": -18, "ε2": 19}, "interband_ε2": {"0.5 eV": 142, "0.75 eV": 78, "1 eV": 45, "1.25 eV": 31, "1.5 eV": 24, "2 eV": 17, "3 eV": 11, "5 eV": 4.7}, "plasmonic_quality_−ε1/ε2_at_633_nm": 0.97, "colour_CIELAB": {"L*": 87, "a*": 2, "b*": 2, "C*": 3}, "sunlight_absorbed_by_an_opaque_piece_percent": 22, "daylight_through_a_10_nm_film_percent": 21, "width_of_hyperbolic_range_eV": 0.0, "absorption_of_a_small_sphere_in_water_um2_per_um3": {"400 to 700 nm": 13, "700 to 1350 nm": 2.3}, "mean_interband_ε2_from_800_to_2500_nm": 56}, "structure": {"cell": {"a": 2.718, "c": 21.14}, "sites": [["Pd", "2g", 0, 0, 0.3272], ["Pt", "2g", 0, 0, 0.1007], ["Pt", "2h", "1/3", "2/3", 0.2156], ["Pt", "2h", "1/3", "2/3", 0.4381], ["Cu", "1c", "1/3", "2/3", 0]], "relaxed_in": "r²SCAN", "starting_structure": "a calculated one from the Alexandria database"}, "ground_state": {"method": "r²SCAN", "program": "dft", "energy_above_hull_meV_per_atom": 68, "magnetic_order": "none"}, "notes_on_the_results": {"notes": ["The free electrons' plasma energy is 7.01 eV (8.1 across c and 4.0 along c). The plasmon is given for light polarised across c, where the crystal conducts best. That polarisation's ε₁ first rises through zero at 7.02 eV, but with an ε₂ of 3.8 that is too damped to count as a plasmon. With such a loss a zero counts only if its width is under a fifth of its energy, and this one's width is 4.55 eV. That polarisation has no plasmon up to 24 eV.", "For light polarised across c, the ε₂ of the transitions between bands is already over 1 at 0.3 eV, the lowest energy that is looked at, so no onset is given.", "At 633 nm, depending on the polarisation, it reflects 77% across c and 68% along c, a contrast of 10 points by the unrounded values.", "The absorption of a small sphere of it in water has no strong, clear peak between 0.5 and 5 eV, but rises to 106 μm² per μm³ by 5 eV. The sphere's plasmon needs ε₁ near −3.5 and a small ε₂.", "From 6.83 eV to 7.02 eV, ε₁ is negative for one polarisation and positive for another. But to count as hyperbolic it has to be larger in size than ε₂ in both, and no such range is 0.05 eV wide. Within that stretch it comes nearest at 6.93 eV, where ε is −0.16 + 3.9i across c and 0.12 + 3.3i along c.", "The remaining notes are on the crystal's structure and ground state.", "Another structure of this formula, one from Alexandria in space group P4_2/mnm, lies 49 meV per atom below the crystal."]}, "run_times": {"this_property": ["r²SCAN single point with independent-particle optics (9 atoms, 512 k-points, 172 bands, k·p interpolation between the k-points): 4.4 min on 4 vCPUs (Intel Xeon)."]}}